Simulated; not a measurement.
{"formula": "PrLuSe3", "space_group": "Cmcm", "property": "relaxed structure and ground state", "method": {"name": "revPBE+D3", "program": "our DFT code", "in_general": "The crystal is relaxed with density functional theory in our DFT code, a plane-wave PAW code, using revPBE+D3, with spin. That is revPBE, a GGA functional, with the D3(BJ) correction for dispersion forces. DFT starts from a learned potential's guess (PET-MAD or PET-OMat) where that lies near the starting structure, and from the starting structure too where the guess goes far. A few collinear magnetic orders are tried wherever a moment survives, and the relaxation keeps the starting symmetry unless such an order lowers it. All this is at 0 K, for perfectly ordered crystals, without zero-point energy, spin–orbit coupling or a Hubbard U.", "caveats": ["Holding 4f in the core can leave false steps in formation energy against La and Lu, which keep it in the valence. We haven't measured them in revPBE+D3. A frozen 4f shell overstates the lanthanides' contraction. In our r²SCAN tests against measured cells, insulators' volumes were typically 2% too large with Pr or Nd and 1 to 2% too small with Dy to Tm, against 0.5% too large with Y, La or Lu.", "Our PAW files hold the 4f electrons of Pr in the core, as those of a trivalent ion, so its 4f moments and levels are left out unless a method treats that shell by name."]}, "notes": ["Pr is calculated as trivalent, with its 4f electrons held in the core, so their moment and levels are left out. Its PAW file is pslibrary's, regenerated by Quantum ESPRESSO 7.5's atomic code with an added f projector that was set by agreement with VASP.", "Holding 4f in the core can leave false steps in formation energy against La and Lu, which keep it in the valence. We haven't measured them in revPBE+D3. A frozen 4f shell overstates the lanthanides' contraction. In our r²SCAN tests against measured cells, insulators' volumes were typically 2% too large with Pr or Nd and 1 to 2% too small with Dy to Tm, against 0.5% too large with Y, La or Lu."], "structure": {"cell": {"a": 3.989, "b": 12.868, "c": 9.897}, "sites": [["Pr", "4c", 0, 0.2517, 0.25], ["Lu", "4a", 0, 0, 0], ["Se", "4c", 0, 0.9177, 0.25], ["Se", "8f", 0, 0.3555, 0.561]], "relaxed_in": "revPBE+D3", "starting_structure": "a measured one from the Crystallography Open Database", "before_relaxation": {"space_group": "Cmcm", "cell": {"a": 4.005, "b": 12.996, "c": 9.865}, "sites": [["Pr", "4c", 0, 0.2518, 0.25], ["Lu", "4a", 0, 0, 0], ["Se", "4c", 0, 0.9135, 0.25], ["Se", "8f", 0, 0.3562, 0.5623]]}}, "values": {"volume_Å3_per_atom": 25.4, "density_g_per_cm3": 7.23, "formation_energy_eV_per_atom": -1.914, "band_gap_eV": 0.38, "least_direct_gap_eV": 0.85, "magnetic_order_without_4f_moments": "none"}, "measured": ["Measured at 193 K: a = 4.005 Å, b = 12.996 Å and c = 9.865 Å (Jin et al., Inorganic Chemistry, 2007; COD 4338939). The relaxed volume is 1.1% smaller. In the measured cell, the relaxed fractional coordinates put every atom within 0.06 Å of its measured place."], "notes_on_the_results": {"notes": ["Relaxed PrLuSe₃: space group Cmcm, 10 atoms in the primitive cell, 25.40 Å³ per atom, 7.23 g/cm³", "Neighbours: Pr has 8 Se (2 at 2.92, 4 at 3.06 and 2 at 3.35 Å). Lu has 6 Se (2 at 2.69 and 4 at 2.79 Å) [LuSe₆ octahedron, angles 86 to 94°]. Se1 has 2 Lu at 2.69 Å and 2 Pr at 2.92 Å. Se2 has 2 Lu at 2.79 Å and 3 Pr (2 at 3.06 and 1 at 3.35 Å). The shortest Pr–Pr distance is 3.99 Å and Lu–Lu 3.99 Å.", "Formation energy: −1.914 eV per atom, from double hcp Pr (space group P6_3/mmc), hcp Lu (space group P6_3/mmc) and trigonal Se (space group P3_121).", "Magnetism: no moments survive from a start with parallel spins. Pr's 4f moment is left out, since its 4f electrons are held in the core.", "Band gap (revPBE+D3): 0.38 eV, indirect, from Γ to the zone-boundary point k = (0, 1, 0). The least direct gap is 0.85 eV, at a point near k = (0, 0.67, 0). Here k is in the reciprocal axes of the conventional cell."]}, "run_times": {"this_calculation": ["Our DFT code, revPBE+D3 single point, 5 runs (10 atoms): from 5 s (81 k-points, light settings) to 18 s (192 k-points) on 4 vCPUs (AMD EPYC), summing to 60 s.", "Our DFT code, revPBE+D3 relaxation (10 atoms, 80 k-points, 7 steps): 43 s on 4 vCPUs (AMD EPYC).", "Our DFT code, revPBE+D3 single point with band energies, 2 runs (10 atoms, 96 k-points): 13 s (bands at 15 k-points) and 24 s (bands at 99 k-points) on 4 vCPUs (AMD EPYC).", "s-dftd3, D3 dispersion energies at several volumes (10 atoms): 1 s on 4 vCPUs (AMD EPYC).", "Together these used 9.4 vCPU-minutes."]}}